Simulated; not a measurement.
{"formula": "Ti2Pd8Ge", "space_group": "Immm", "property": "Bader charges", "method": {"name": "r²SCAN, with Bader's analysis of the density", "program": "our DFT code", "known_error": "In our tests on over 100 crystals, our DFT code's and VASP's mean charges of an element differed by 0.01 e in the median, and by about 0.3 e at most, in perchlorates, where our DFT code's match a calculation with all the electrons."}, "notes": ["Sites are numbered by element in the order of the structure's list, and are given only where an element's atoms differ by 0.05 e or more.", "A Bader charge is not an oxidation state: in a salt it's usually smaller, and in an alloy it also counts how the atoms share the space.", "Our own script averages the atoms' charges, and gives any maximum of the density on a bond between two like atoms of a non-metal or metalloid to those atoms.", "Electrons between the atoms, as in an electride, count as an atom's unless the density has a maximum there."], "values": {"mean_charges_e": {"Ti": 1.57, "Pd": -0.46, "Ge": 0.52}, "charges_of_unlike_sites_e": {"Pd1": -0.34, "Pd2": -0.47, "Pd3": -0.51}, "mean_basin_volumes_Å3": {"Ti": 9.7, "Pd": 17.1, "Ge": 12.2}}, "structure": {"cell": {"a": 4.442, "b": 5.654, "c": 13.381}, "sites": [["Ti", "4i", 0, 0, 0.1898], ["Pd", "4g", 0, 0.2431, 0], ["Pd", "4j", 0.5, 0, 0.3146], ["Pd", "8l", 0, 0.2624, 0.3613], ["Ge", "2c", 0.5, 0.5, 0]], "relaxed_in": "r²SCAN", "starting_structure": "a calculated one from the Alexandria database"}, "ground_state": {"method": "r²SCAN", "program": "our DFT code", "energy_above_hull_meV_per_atom": 76, "magnetic_order": "none"}, "run_times": {"this_property": ["Our DFT code, r²SCAN single point with Bader charges (11 atoms, 540 k-points): 74 s on 4 vCPUs (Intel Xeon)."]}}